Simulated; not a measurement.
{"title": "The residual resistivity of CoSi2 (fluorite) with C between the sites (begun at the place that a learned potential chose), 5.8 for each 100 of all its sites", "composition, at.%": {"Co": 31.5, "Si": 63.0, "C": 5.5}, "the perfect crystal": "CoSi2 (fluorite), Fm-3m (225)", "series": ["The residual resistivity of CoSi2 (fluorite) with C between the sites (begun at the place that a learned potential chose)", "The residual resistivity of CoSi2 (fluorite) with defects, about 6 for each 100 of all the crystal's sites", "The residual resistivity of conductors with C between the sites, about 6 for each 100 of all the crystal's sites"], "method": "The Kubo–Greenwood formula, summed by our own script on the levels and velocities of plane-wave PAW DFT in VASP 6.6.1, in r²SCAN, PBEsol and LDA, all on structures that PBEsol relaxed at 520 eV on 2×2×2 k-points. Each method has one self-consistent run on each cell, on 8 other inequivalent k-points, at 400 eV, with a Gaussian smearing of 0.1 eV and the PBE PAW datasets C, Si and Co. These cells have no spin, since PBEsol, begun with parallel moments, had kept none over 0.15 μB by the end of its relaxation, though its iterations can lose weak ones. A periodic cell conducts perfectly by itself, so each one's conductivity, as a mean over directions, was summed with an added scattering rate η of 0.1 to 0.5 eV (a Lorentzian's half width), and fitted to 1/(ρ + aη) + cη. The result is the cells' mean ρ, and the extrapolation is our own. The atoms are at rest, so it leaves out phonons, as well as grain boundaries, surfaces, spin–orbit coupling and localisation beyond the cell.", "structures found by": "Three supercells of different shapes each had 69 Co and 138 Si sites. In each, 12 C atoms were put at random, but at least 2.45 Å apart, on images of one place. That place is the lowest that the learned potential PET-MAD found for a lone one, by relaxing it from 5 holes and points between neighbours. Each guest's neighbours began displaced as the lone one's are, some by over 0.6 Å. Each cell was shaken and relaxed on PET-MAD, and PBEsol then relaxed its atoms and its cell. The disorder is frozen in, and wasn't annealed. We didn't calculate whether the crystal would hold so much, or would hold it in this form, so a real film may instead have other defects, clusters or a second phase.", "our tests": "We compared about 680 of our results with about 3 defects for each 100 sites, in PBEsol, with the dilute limit by another method and program, which they needn't match exactly. In hosts with ample carriers, about 530 defects with no spin gave a median of 0.99 times that limit, with four fifths between 0.78 and 1.22 times, and all between 0.3 and 2.5. Another 70 weak scatterers, whose limit is under 5 µΩ·cm, gave 0.8 to 2.3 times, and 34 that were run with spin 0.2 to 1.9. In semimetals and other hosts with few carriers, 46 gave 0.1 to 3.3 times. That leaves out the cases that we call unresolved and ten whose guests lay in another place, and no larger amount was compared. The functionals share these errors, so their spread is no bound on them.", "lab check": "This method narrowly passed its lab check on crystals. r²SCAN (or PBEsol, for three with moments) was off by a factor of 1.32 on average, where our limit for passing is 1.35, against the measured residual resistivities of 21 crystals with 2 to 26% of vacancies or solutes. It gave 0.6 to 1.3 times the measured value, but 3.5 times for one nitride whose perfect crystal is unstable. It put in the right order all ten pairs that differ only in amount, and whose measured values differ by over 20%. None had interstitials or exchanged atoms, and none was of NiAl, TiN, Ru, Mo, Rh or Ir.", "doubts": ["Some of these results are doubtful; see the notes after them."], "results": {"r²SCAN": {"the residual resistivity, in µΩ·cm": 175, "the same from each cell alone, µΩ·cm": [182, 174, 169], "the same from η of 0.2 to 0.6 eV, µΩ·cm": 176, "the same for the perfect crystal, which should give zero, µΩ·cm": 0.3, "states at the Fermi level, per eV and atom": 0.23, "the perfect crystal's states there": 0.31}, "PBEsol": {"the residual resistivity, in µΩ·cm": 165, "the same from each cell alone, µΩ·cm": [173, 162, 159], "the same from η of 0.2 to 0.6 eV, µΩ·cm": 166, "the same for the perfect crystal, which should give zero, µΩ·cm": 0.4, "states at the Fermi level, per eV and atom": 0.25, "the perfect crystal's states there": 0.34}, "LDA": {"the residual resistivity, in µΩ·cm": 163, "the same from each cell alone, µΩ·cm": [171, 160, 158], "the same from η of 0.2 to 0.6 eV, µΩ·cm": 165, "the same for the perfect crystal, which should give zero, µΩ·cm": 0.4, "states at the Fermi level, per eV and atom": 0.25, "the perfect crystal's states there": 0.34}}, "the methods' range, as % of their mean": 7, "the resistivity over the number of defects for each 100 of all the sites, µΩ·cm": {"r²SCAN": 30, "PBEsol": 28, "LDA": 28}, "each element's rough share of the states at the Fermi level within the atoms' spheres, in r²SCAN, %": {"Co": 76, "Si": 21, "C": 3}, "cells with as many guests that began elsewhere (each has its own random arrangements)": {"begun near sites of Co, with those atoms pushed between the sites instead": {"r²SCAN": {"their mean energy over these cells', eV for each guest": 0.03, "the residual resistivity, in µΩ·cm": 232}, "PBEsol": {"their mean energy over these cells', eV for each guest": -0.07, "the residual resistivity, in µΩ·cm": 221}, "LDA": {"their mean energy over these cells', eV for each guest": -0.04, "the residual resistivity, in µΩ·cm": 219}}, "begun at the place that a DFT search chose": {"r²SCAN": {"their mean energy over these cells', eV for each guest": -0.23, "the residual resistivity, in µΩ·cm": 57.8}, "PBEsol": {"their mean energy over these cells', eV for each guest": -0.21, "the residual resistivity, in µΩ·cm": 57.3}, "LDA": {"their mean energy over these cells', eV for each guest": -0.24, "the residual resistivity, in µΩ·cm": 56.8}}}, "the relaxed cells, in PBEsol": {"density, g/cm³": 4.99, "the perfect crystal's density, g/cm³": 5.09, "swelling over the perfect crystal with as many sites, % by volume (unsure by 0.5 points or more)": 3.9, "a guest's mean number of host atoms within 1.25 times its distance from the second nearest": {"Si": 3.8, "Co": 1.1}, "the largest principal strain of any cell against the perfect crystal, at equal volumes, % (unsure by up to 2 points)": 0.9, "rms move of the atoms from their sites, Å": 0.4, "shortest and typical distance from an atom of the first element to the nearest of the second, Å": {"C–C": [2.68, 3.57], "C–Co": [1.85, 2.0], "C–Si": [1.8, 1.91], "Co–Co": [2.54, 3.08], "Co–Si": [2.08, 2.22], "Si–Si": [2.33, 2.52]}}, "the first cell": {"vectors, Å": [[5.376, -8.104, 8.116], [-10.796, -8.082, -2.655], [8.059, -8.001, -10.715]], "atoms, Å": [["C", -0.04, -16.55, 0.15], ["C", 0.12, -8.64, -2.96], ["C", 5.86, -12.66, -9.13], ["C", 8.07, -9.87, -2.77], ["C", 2.86, -5.18, -2.24], ["C", 8.28, -16.56, -2.63], ["C", 5.14, -13.74, -2.25], ["C", -2.44, -10.4, 3.42], ["C", -0.1, -8.17, 3.41], ["C", 7.5, -10.92, -7.32], ["C", 5.01, -10.5, -10.93], ["C", -3.21, -7.22, 0.16], ["Si", 1.32, -14.75, -9.3], ["Si", 3.97, -12.11, -6.6], ["Si", 4.09, -12.16, -9.26], ["Si", 6.67, -9.4, -6.57], ["Si", 6.71, -9.18, -9.4], ["Si", -1.38, -14.69, -9.36], ["Si", 1.27, -17.51, -6.64], ["Si", 3.79, -14.93, -3.95], ["Si", 3.93, -15.01, -6.48], ["Si", 6.77, -12.02, -4.03], ["Si", 6.54, -12.26, -6.4], ["Si", -1.38, -17.33, -6.7], ["Si", -1.3, -17.27, -9.32], ["Si", 1.29, -14.84, -6.69], ["Si", 3.92, -17.57, -3.86], ["Si", 6.58, -14.9, -1.23], ["Si", 6.31, -14.6, -3.71], ["Si", 9.7, -12.2, -1.17], ["Si", 9.46, -12.11, -3.82], ["Si", 1.3, -17.49, -3.98], ["Si", 6.75, -17.61, -1.19], ["Si", 4.01, -6.73, -6.73], ["Si", 9.73, -14.79, -1.07], ["Si", 1.3, -20.18, -1.26], ["Si", 1.38, -20.14, -3.93], ["Si", 3.95, -17.55, -1.25], ["Si", -1.37, -12.07, -9.34], ["Si", 1.35, -9.42, -6.68], ["Si", -1.37, -14.76, -6.66], ["Si", 1.23, -12.15, -3.97], ["Si", 1.35, -12.13, -6.68], ["Si", 3.97, -9.32, -3.94], ["Si", 4.04, -9.4, -6.58], ["Si", -4.02, -14.71, -6.68], ["Si", -4.07, -14.74, -9.38], ["Si", -1.39, -12.1, -6.69], ["Si", 1.2, -14.83, -3.95], ["Si", 3.65, -11.99, -1.06], ["Si", 3.71, -12.08, -4.18], ["Si", 6.75, -9.34, -1.33], ["Si", 6.71, -9.2, -4.01], ["Si", -1.39, -14.79, -3.99], ["Si", 1.25, -17.5, -1.2], ["Si", 4.04, -14.84, 1.33], ["Si", 3.91, -14.85, -1.23], ["Si", 6.76, -12.1, 1.34], ["Si", 6.32, -12.53, -1.04], ["Si", -1.35, -17.51, -1.23], ["Si", -1.39, -17.43, -4.0], ["Si", 1.41, -14.73, -1.45], ["Si", 6.71, -14.81, 1.34], ["Si", -6.5, -11.85, -6.77], ["Si", 9.41, -12.11, 1.33], ["Si", -4.06, -9.42, -6.69], ["Si", -4.02, -12.1, -6.66], ["Si", -1.38, -9.5, -4.14], ["Si", -1.33, -9.46, -6.75], ["Si", 1.13, -6.78, -4.1], ["Si", -1.38, -12.07, -3.99], ["Si", 1.41, -9.41, -1.39], ["Si", 1.39, -9.49, -4.11], ["Si", 4.15, -6.61, -1.31], ["Si", 4.26, -6.86, -4.09], ["Si", -4.02, -12.06, -3.96], ["Si", -1.59, -14.74, -1.46], ["Si", 1.34, -12.01, 1.44], ["Si", 1.18, -11.98, -1.28], ["Si", 4.06, -9.39, 1.28], ["Si", 4.1, -9.39, -1.39], ["Si", -4.09, -14.81, -1.28], ["Si", -4.01, -14.78, -3.93], ["Si", -1.44, -12.02, -1.34], ["Si", 1.47, -14.77, 1.62], ["Si", 3.97, -12.07, 4.01], ["Si", 3.99, -12.07, 1.4], ["Si", 6.74, -9.42, 4.04], ["Si", 6.72, -9.47, 1.35], ["Si", -1.63, -14.72, 1.69], ["Si", 6.52, -11.92, 3.94], ["Si", -6.73, -9.43, -3.92], ["Si", -1.33, -17.48, 1.41], ["Si", -4.1, -6.75, -4.0], ["Si", -4.06, -9.37, -3.98], ["Si", -1.81, -6.89, -1.01], ["Si", -1.51, -6.57, -4.27], ["Si", 1.46, -3.99, -1.4], ["Si", -4.05, -12.09, -1.31], ["Si", -1.79, -10.04, 1.73], ["Si", -1.07, -9.29, -1.68], ["Si", 1.39, -6.82, 1.27], ["Si", 1.66, -6.55, -1.42], ["Si", -6.77, -12.2, -1.26], ["Si", -6.66, -12.06, -3.93], ["Si", -4.21, -9.51, -1.35], ["Si", -1.03, -12.27, 1.06], ["Si", 1.33, -9.45, 4.1], ["Si", 1.51, -9.41, 1.25], ["Si", 4.06, -6.74, 3.99], ["Si", 4.05, -6.74, 1.34], ["Si", -4.27, -12.18, 1.21], ["Si", -1.35, -14.89, 4.17], ["Si", -3.94, -4.0, -1.19], ["Si", 1.37, -12.12, 4.11], ["Si", 4.24, -9.14, 6.42], ["Si", 4.08, -9.42, 3.97], ["Si", -4.03, -14.91, 4.1], ["Si", -4.1, -14.91, 1.37], ["Si", -1.16, -12.16, 4.35], ["Si", -9.34, -9.46, -3.99], ["Si", -6.75, -6.65, -1.28], ["Si", -6.75, -9.38, -1.29], ["Si", 3.78, -14.69, -9.09], ["Si", -4.25, -6.57, -1.35], ["Si", 7.3, -11.55, -9.05], ["Si", -1.16, -4.33, -1.65], ["Si", -9.31, -9.29, -1.32], ["Si", -4.22, -9.46, 1.25], ["Si", 6.67, -14.92, -6.39], ["Si", -1.73, -6.44, 1.3], ["Si", 9.36, -12.38, -6.3], ["Si", 1.46, -4.38, 1.02], ["Si", 1.22, -17.46, -9.31], ["Si", 3.85, -20.26, -6.46], ["Si", 6.85, -17.47, -3.73], ["Si", 6.81, -17.42, -6.23], ["Si", 9.69, -14.73, -4.16], ["Si", 1.25, -6.87, 4.08], ["Si", 1.29, -20.15, -6.66], ["Si", -6.84, -12.19, 1.4], ["Si", 4.06, -17.51, -6.53], ["Si", 6.72, -20.12, -3.87], ["Si", 4.06, -9.5, -9.45], ["Si", 9.51, -17.41, -4.0], ["Si", 1.42, -22.84, -3.91], ["Si", 12.22, -14.72, -3.99], ["Si", 4.04, -20.15, -3.9], ["Si", -1.34, -14.7, -12.05], ["Si", 1.27, -12.06, -9.28], ["Co", 0.02, -15.97, -10.68], ["Co", 2.63, -13.29, -10.6], ["Co", -1.06, -2.61, -0.3], ["Co", -0.17, -18.84, -7.98], ["Co", 2.69, -16.28, -7.98], ["Co", 5.28, -13.7, -7.59], ["Co", 9.34, -11.05, -7.98], ["Co", 2.64, -18.83, -5.32], ["Co", 5.38, -16.18, -4.95], ["Co", 7.96, -13.56, -5.04], ["Co", 5.39, -18.8, -2.56], ["Co", 8.26, -14.49, -2.58], ["Co", 10.84, -13.5, -2.63], ["Co", -2.71, -13.39, -10.71], ["Co", -2.73, -16.05, -8.07], ["Co", -0.03, -13.43, -7.99], ["Co", 2.78, -10.74, -8.01], ["Co", 5.39, -8.17, -8.04], ["Co", -0.04, -16.14, -5.32], ["Co", 2.59, -13.56, -5.27], ["Co", 5.32, -10.7, -5.1], ["Co", -0.04, -18.78, -2.61], ["Co", 2.57, -16.19, -2.54], ["Co", 5.11, -11.69, -2.63], ["Co", 7.91, -11.64, -2.22], ["Co", 5.38, -16.21, 0.0], ["Co", 8.08, -13.49, -0.13], ["Co", -5.49, -13.42, -8.06], ["Co", -2.77, -10.75, -8.02], ["Co", -2.71, -13.42, -5.28], ["Co", 0.0, -10.8, -5.38], ["Co", 2.62, -7.93, -5.3], ["Co", -2.69, -16.22, -2.56], ["Co", -0.09, -13.42, -2.53], ["Co", 2.67, -10.75, -2.67], ["Co", 5.39, -7.96, -2.62], ["Co", -0.1, -14.44, 0.13], ["Co", 2.51, -13.45, 0.09], ["Co", 5.34, -10.79, -0.06], ["Co", 5.38, -13.41, 2.62], ["Co", 8.1, -10.82, 2.71], ["Co", -5.38, -10.72, -5.29], ["Co", -2.68, -8.11, -5.4], ["Co", -5.36, -13.43, -2.61], ["Co", -2.68, -10.64, -2.59], ["Co", -0.27, -6.83, -2.46], ["Co", 2.76, -5.28, -4.29], ["Co", -2.68, -13.46, 0.11], ["Co", -0.13, -10.48, 0.05], ["Co", 2.74, -8.03, -0.14], ["Co", -2.69, -16.26, 2.76], ["Co", -0.05, -13.44, 2.73], ["Co", 2.65, -10.68, 2.71], ["Co", 5.39, -8.11, 2.65], ["Co", 5.44, -10.8, 5.45], ["Co", -8.09, -10.82, -2.54], ["Co", -5.39, -8.05, -2.61], ["Co", -2.71, -5.44, -2.7], ["Co", -5.53, -10.82, 0.04], ["Co", -2.41, -8.96, -0.03], ["Co", 0.03, -5.6, -0.2], ["Co", -5.32, -13.51, 2.72], ["Co", -2.58, -12.28, 2.65], ["Co", -0.38, -8.23, 1.48], ["Co", 2.54, -5.47, 2.74], ["Co", -2.69, -13.48, 5.38], ["Co", 0.12, -10.81, 5.54], ["Co", 2.73, -8.08, 5.32], ["Co", -10.73, -8.15, -2.66]]}, "notes_on_the_results": {"doubts": ["In the relaxation up to 7 of a cell's atoms on sites moved by over 0.6 Å, so many of its defects may have changed their form, and the name says only how they began.", "A relaxation stopped early, with forces of up to 0.18 eV/Å and pressures of up to 0.6 GPa."]}, "run_times": ["relaxations with the learned potential PET-MAD, and not DFT, 5 runs (55 to 219 atoms): 48 to 227 s each on 4 vCPUs (AMD EPYC).", "PBEsol test for moments, in VASP, 4 runs (207 to 219 atoms): 2,095 to 3,059 s each on 32 vCPUs (AMD EPYC).", "PBEsol relaxation, in VASP, 12 runs (207 to 219 atoms): 954 to 7,550 s each on 32 vCPUs (AMD EPYC, Intel Xeon).", "r²SCAN single point with optical matrix elements, in VASP, 6 runs (207 to 219 atoms): 1,421 to 3,662 s each on 32 vCPUs (AMD EPYC, Intel Xeon).", "PBEsol single point with optical matrix elements, in VASP, 6 runs (207 to 219 atoms): 939 to 2,329 s each on 32 vCPUs (AMD EPYC, Intel Xeon).", "LDA single point with optical matrix elements, in VASP, 6 runs (207 to 219 atoms): 1,078 to 2,571 s each on 32 vCPUs (AMD EPYC, Intel Xeon)."]}